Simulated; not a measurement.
{"formula": "Ag2Au2Ga", "space_group": "Cmcm", "property": "Mössbauer parameters", "of": {"nucleus": "197Au"}, "method": {"name": "r²SCAN", "program": "dft", "known_error": "Those of linear gold(I) were 11 to 38% too small, and those of square-planar gold(III) up to 1.9 mm/s off, most of all where the measured one is near zero."}, "notes": ["Spin–orbit coupling is left out, which can move the gradients at and beside Au. In our tests it moved some heavy elements' by next to nothing, and Bi's in Bi₂Se₃ by over half.", "The line was fitted to shifts from −1.47 to +2.45 mm/s, so one outside that range may be further off."], "values": {"sites": {"Au1": {"isomer_shift_mm_per_s": null, "quadrupole_splitting_mm_per_s": 1.53, "Vzz_1e21_V_per_m2": 14.2, "asymmetry": 0.33, "Vzz_axis": "along c (towards a neighbouring Ga)"}, "Au2": {"isomer_shift_mm_per_s": null, "quadrupole_splitting_mm_per_s": 1.06, "Vzz_1e21_V_per_m2": 10.0, "asymmetry": 0.05, "Vzz_axis": "along c (towards a neighbouring Ag)"}}}, "structure": {"cell": {"a": 4.71, "b": 13.394, "c": 5.65}, "sites": [["Ag", "4a", 0, 0, 0], ["Ag", "4c", 0, 0.197, 0.25], ["Au", "4c", 0, 0.5877, 0.25], ["Au", "4c", 0, 0.8106, 0.25], ["Ga", "4c", 0, 0.3967, 0.25]], "relaxed_in": "r²SCAN", "starting_structure": "a calculated one from the Alexandria database"}, "ground_state": {"method": "r²SCAN", "program": "dft", "energy_above_hull_meV_per_atom": 65, "magnetic_order": "none"}, "notes_on_the_results": {"notes": ["The parameters are for atoms at rest. Velocities are for the γ ray of 77.3 keV. The splitting has the sign of eQVzz, for the ground level's tabulated quadrupole moment Q of +547 mb (Stone, IAEA, INDC(NDS)-0833, 2021). A site's number counts its element's sites in the structure's order.", "At Au1 the isomer shift comes out as +2.93 mm/s.", "At Au2 the isomer shift comes out as +2.65 mm/s.", "By Löwdin's projections in the DFT code, Au1's d orbitals hold 9.70 electrons, and dxy + dx²−y² − (dxz + dyz)/2 − dz² is +0.02, with z along the axis of Vzz; Au2's d orbitals hold 9.72 electrons, and dxy + dx²−y² − (dxz + dyz)/2 − dz² is −0.06, with z along the axis of Vzz. These counts move charge from anions to cations, so they compare only between sites with like neighbours, and to about 0.03 electron. A positive imbalance makes Vzz more positive, but uneven p orbitals, which aren't counted, often outweigh it.", "The isomer shift is against a source in Pt, from the density at the nucleus by a straight line that is fitted to the measured shifts of 12 sites. It misses those by nearly a fifth of their range, so the shift isn't given as a value."]}, "run_times": {"this_property": ["r²SCAN single point with electric field gradients (10 atoms, 2,160 k-points): 2.5 min on 16 vCPUs (Intel Xeon).", "r²SCAN single point with electric field gradients on a coarser k-mesh as a check (10 atoms, 1,050 k-points): 2.2 min on 4 vCPUs (Intel Xeon).", "r²SCAN single point (10 atoms, 480 k-points): 61 s on 4 vCPUs (Intel Xeon).", "Together these used 53 vCPU-minutes."]}}